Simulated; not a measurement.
{"formula": "MoMnIr2", "space_group": "P4/mmm", "property": "Mössbauer parameters", "of": {"nucleus": "193Ir"}, "method": {"name": "r²SCAN", "program": "dft", "known_error": "These runs use the DFT code's usual PAW data, as the ground state did."}, "notes": ["The hyperfine field rests on the calculated magnetic order, leaves out its orbital and dipolar parts, which can be as large, and isn't given as a value. It has hardly been tested at this nucleus, and may be several times off.", "Spin–orbit coupling is left out, which can move the gradients at and beside Ir. In our tests it moved some heavy elements' by next to nothing, and Bi's in Bi₂Se₃ by over half.", "The gradients are those of the magnetic state, whose order, uneven filling of the orbitals or slight distortion can give a site a gradient or an asymmetry that the structure's symmetry forbids.", "Where the asymmetry is near 1, the signs and Vzz's axis say little.", "The remaining notes are on the crystal's structure and ground state.", "r²SCAN can give a metal moments that are too large, or that the real one lacks, and can choose the wrong order."], "structure": {"cell": {"a": 3.863, "c": 3.78}, "sites": [["Mo", "1a", 0, 0, 0], ["Mn", "1c", 0.5, 0.5, 0], ["Ir", "2e", 0, 0.5, 0.5]], "relaxed_in": "r²SCAN", "starting_structure": "a calculated one from the Alexandria database"}, "values": {"sites": {"Ir": {"isomer_shift_mm_per_s": 0.99, "quadrupole_splitting_mm_per_s": 1.26, "Vzz_1e21_V_per_m2": 7.35, "asymmetry": 0.84, "Vzz_axis": "along c", "contact_hyperfine_field_T": null}}}, "ground_state": {"method": "r²SCAN", "program": "dft", "energy_above_hull_meV_per_atom": 128, "magnetic_order": "ferrimagnetic"}, "notes_on_the_results": {"notes": ["The parameters are for atoms at rest. Velocities are for the γ ray of 73 keV. The splitting has the sign of eQVzz, for the ground level's tabulated quadrupole moment Q of +751 mb (Stone, IAEA, INDC(NDS)-0833, 2021).", "At Ir the calculation gives a contact hyperfine field of −50.3 T, counted as positive along the crystal's net spin moment.", "By Löwdin's projections in the DFT code, Ir's d orbitals hold 7.92 electrons, and dxy + dx²−y² − (dxz + dyz)/2 − dz² is −0.02, with z along the axis of Vzz. These counts move charge from anions to cations, so they compare only between sites with like neighbours, and to about 0.03 electron. A positive imbalance makes Vzz more positive, but uneven p orbitals, which aren't counted, often outweigh it.", "The isomer shift is against Ir metal, from the density at the nucleus by a straight line that is fitted to the measured shifts of 7 sites. So few sites make the known error itself unsure, and five of them are complex ions, which we calculated in salts of our own choice."]}, "run_times": {"this_property": ["r²SCAN single point with electric field gradients (4 atoms, 17,640 k-points, spin-polarised): 93 s on 16 vCPUs (Intel Xeon).", "r²SCAN single point with electric field gradients on a coarser k-mesh as a check (4 atoms, 6,750 k-points, spin-polarised): 2.1 min on 4 vCPUs (Intel Xeon).", "r²SCAN single point (4 atoms, 3,456 k-points, spin-polarised): 2.4 min on 4 vCPUs (Intel Xeon).", "Together these used 43 vCPU-minutes."]}}